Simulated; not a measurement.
{"material": "amorphous Hf₀.₈Mg₀.₂O₁.₃₁N₀.₃₃ on GaN", "family": "amorphous insulators on GaN and silicon carbide", "design": {"channel": "GaN", "host": "Hf", "guest": "Mg", "share": 0.2, "nitrogen": 0.2}, "what": "one periodic stack of amorphous Hf₀.₈Mg₀.₂O₁.₃₁N₀.₃₃ and GaN(0001), with two interfaces", "formula": "Ga120Hf35Mg9H18N136O64", "method": "Quenched from the melt with the learned potential PET-MAD, and partly relaxed in r²SCAN with the channel's inner planes held. The barriers use this stack's line-up, HSE06 edges for the channel, and dielectric-dependent PBE0 edges for the vibrating glass. The channel is two mirrored halves, whose backs are capped with hydrogen and face each other across a gap.", "check_against_measurements": {"summary": "Barriers for holes were compared with 18 photoemission values from three groups, mostly of simple oxides on GaN. A change of insulator within one group's values was 0.63 eV off, against 1.03 eV for predicting no change, but among the metal oxides alone it was hardly better than predicting no change. Barriers for electrons failed the same check (1.6 eV off, no better than no change), and oxynitrides, the interface's own dipole and the other properties are unchecked.", "properties": {"barrier for holes": {"bar": "missed, with an error in a change of 0.63 eV, where 0.5 was allowed and predicting no change gives 1.03", "least_change_taken_as_resolved": "0.65 eV"}}, "failed": {"barrier for electrons": "an error in a change of 1.63 eV, against a bar of 0.50 and 1.60 for predicting no change"}}, "known_limit": "Against 12 measured cases on GaN and SiC, ten of this method's conduction edges were within about 0.8 eV, as often high as low. MgO's was about 3 eV too low, and that of an oxide of Al and Ti 1.5 eV too high. So a change in the barrier for electrons between insulators was no better than predicting none.", "caveats": ["By our own rule, a cell is partly crystallised if its cations' strongest Bragg peak is over half a perfect crystal's. Glassy ones have 0.15 to 0.4 of it, and some lie between.", "The hybrid's gaps of these glasses can miss those of real films by about 2 eV either way. Silica's is 9.9 eV against a measured 8.9 (Afanas'ev and Stesmans, 2000), and MgO's barriers on GaN are 2.3 eV for holes and 0.1 for electrons, against a measured 1.2 and 2.8 (Supardan and colleagues, 2019)."], "against_photoemission": "This very pair wasn't compared. In the check's HfO₂ on GaN, the barrier for holes is 0.31 eV above the median of 2 series of measurements (whose values span 1.3 eV). Nitrogen moves the valence edge, and this design may miss by another amount.", "quench_ps": 13.8, "partly_crystallised": false, "strongest_bragg_peak_of_the_cations": 0.423, "barriers_ev": {"electrons": 2.146, "holes": -0.479}, "r2scan_gap_at_one_k_point_ev": 1.058, "largest_force_left_ev_angstrom": 0.061, "structure_from_learned_potential": {"lattice_angstrom": [[9.567, 5.524, 0.0], [-9.567, 5.524, 0.0], [0.0, 0.0, 46.549]], "sites_fractional": [["Ga", 0.999, 0.5016, 0.6034], ["Ga", 0.1581, 0.8451, 0.6029], ["Ga", 0.013, 0.9917, 0.6029], ["Ga", 0.164, 0.3336, 0.6024], ["Ga", 0.3318, 0.6663, 0.6008], ["Ga", 0.3316, 0.1639, 0.5977], ["Ga", 0.5014, 0.505, 0.6033], ["Ga", 0.6701, 0.8363, 0.602], ["Ga", 0.5049, 0.0006, 0.6035], ["Ga", 0.6701, 0.3369, 0.6029], ["Ga", 0.8337, 0.667, 0.6029], ["Ga", 0.8343, 0.1679, 0.6036], ["N", 0.1656, 0.6749, 0.5911], ["N", 0.337, 0.9998, 0.5896], ["N", 0.1673, 0.1678, 0.5889], ["N", 0.3323, 0.4987, 0.5888], ["N", 0.5015, 0.8344, 0.5887], ["N", 0.4991, 0.3341, 0.5901], ["N", 0.6665, 0.6676, 0.5887], ["N", 0.8435, 0.0024, 0.5913], ["N", 0.6669, 0.1679, 0.5893], ["N", 0.8331, 0.5004, 0.5887], ["N", 0.9918, 0.8252, 0.5854], ["N", 0.9995, 0.3355, 0.5887], ["Ga", 0.1655, 0.6675, 0.5476], ["Ga", 0.3341, 0.9985, 0.5465], ["Ga", 0.1655, 0.1668, 0.5462], ["Ga", 0.3334, 0.4995, 0.5468], ["Ga", 0.5005, 0.8337, 0.5467], ["Ga", 0.5014, 0.3349, 0.5467], ["Ga", 0.6673, 0.667, 0.547], ["Ga", 0.8351, 0.0003, 0.5478], ["Ga", 0.667, 0.167, 0.5472], ["Ga", 0.8339, 0.5007, 0.547], ["Ga", 0.9985, 0.8319, 0.5452], ["Ga", 0.9994, 0.3336, 0.547], ["N", 0.0, 0.5, 0.5332], ["N", 0.1667, 0.8333, 0.5332], ["N", 0.0, 0.0, 0.5332], ["N", 0.1667, 0.3333, 0.5332], ["N", 0.3333, 0.6667, 0.5332], ["N", 0.3333, 0.1667, 0.5332], ["N", 0.5, 0.5, 0.5332], ["N", 0.6667, 0.8333, 0.5332], ["N", 0.5, 0.0, 0.5332], ["N", 0.6667, 0.3333, 0.5332], ["N", 0.8333, 0.6667, 0.5332], ["N", 0.8333, 0.1667, 0.5332], ["Ga", 0.0, 0.5, 0.4912], ["Ga", 0.1667, 0.8333, 0.4912], ["Ga", 0.0, 0.0, 0.4912], ["Ga", 0.1667, 0.3333, 0.4912], ["Ga", 0.3333, 0.6667, 0.4912], ["Ga", 0.3333, 0.1667, 0.4912], ["Ga", 0.5, 0.5, 0.4912], ["Ga", 0.6667, 0.8333, 0.4912], ["Ga", 0.5, 0.0, 0.4912], ["Ga", 0.6667, 0.3333, 0.4912], ["Ga", 0.8333, 0.6667, 0.4912], ["Ga", 0.8333, 0.1667, 0.4912], ["N", 0.1667, 0.6667, 0.4774], ["N", 0.3333, 1.0, 0.4774], ["N", 0.1667, 0.1667, 0.4774], ["N", 0.3333, 0.5, 0.4774], ["N", 0.5, 0.8333, 0.4774], ["N", 0.5, 0.3333, 0.4774], ["N", 0.6667, 0.6667, 0.4774], ["N", 0.8333, 1.0, 0.4774], ["N", 0.6667, 0.1667, 0.4774], ["N", 0.8333, 0.5, 0.4774], ["N", 0.0, 0.8333, 0.4774], ["N", 1.0, 0.3333, 0.4774], ["Ga", 0.1667, 0.6667, 0.4354], ["Ga", 0.3333, 1.0, 0.4354], ["Ga", 0.1667, 0.1667, 0.4354], ["Ga", 0.3333, 0.5, 0.4354], ["Ga", 0.5, 0.8333, 0.4354], ["Ga", 0.5, 0.3333, 0.4354], ["Ga", 0.6667, 0.6667, 0.4354], ["Ga", 0.8333, 1.0, 0.4354], ["Ga", 0.6667, 0.1667, 0.4354], ["Ga", 0.8333, 0.5, 0.4354], ["Ga", 0.0, 0.8333, 0.4354], ["Ga", 1.0, 0.3333, 0.4354], ["N", 0.0, 0.5, 0.4216], ["N", 0.1667, 0.8333, 0.4216], ["N", 0.0, 0.0, 0.4216], ["N", 0.1667, 0.3333, 0.4216], ["N", 0.3333, 0.6667, 0.4216], ["N", 0.3333, 0.1667, 0.4216], ["N", 0.5, 0.5, 0.4216], ["N", 0.6667, 0.8333, 0.4216], ["N", 0.5, 0.0, 0.4216], ["N", 0.6667, 0.3333, 0.4216], ["N", 0.8333, 0.6667, 0.4216], ["N", 0.8333, 0.1667, 0.4216], ["Ga", 0.0, 0.5, 0.3796], ["Ga", 0.1667, 0.8333, 0.3796], ["Ga", 0.0, 0.0, 0.3796], ["Ga", 0.1667, 0.3333, 0.3796], ["Ga", 0.3333, 0.6667, 0.3796], ["Ga", 0.3333, 0.1667, 0.3796], ["Ga", 0.5, 0.5, 0.3796], ["Ga", 0.6667, 0.8333, 0.3796], ["Ga", 0.5, 0.0, 0.3796], ["Ga", 0.6667, 0.3333, 0.3796], ["Ga", 0.8333, 0.6667, 0.3796], ["Ga", 0.8333, 0.1667, 0.3796], ["N", 0.1667, 0.6667, 0.3658], ["N", 0.3333, 1.0, 0.3658], ["N", 0.1667, 0.1667, 0.3658], ["N", 0.3333, 0.5, 0.3658], ["N", 0.5, 0.8333, 0.3658], ["N", 0.5, 0.3333, 0.3658], ["N", 0.6667, 0.6667, 0.3658], ["N", 0.8333, 1.0, 0.3658], ["N", 0.6667, 0.1667, 0.3658], ["N", 0.8333, 0.5, 0.3658], ["N", 0.0, 0.8333, 0.3658], ["N", 1.0, 0.3333, 0.3658], ["H", 0.3333, 1.0, 0.3439], ["H", 0.1667, 0.1667, 0.3439], ["H", 0.3333, 0.5, 0.3439], ["H", 0.5, 0.8333, 0.3439], ["H", 0.6667, 0.6667, 0.3439], ["H", 0.6667, 0.1667, 0.3439], ["H", 0.8333, 0.5, 0.3439], ["H", 0.0, 0.8333, 0.3439], ["H", 1.0, 0.3333, 0.3439], ["Ga", 0.9996, 0.5007, 0.0078], ["Ga", 0.1655, 0.8386, 0.9995], ["Ga", 0.9998, 0.0025, 0.9996], ["Ga", 0.1669, 0.3395, 0.9993], ["Ga", 0.3353, 0.6731, 0.0042], ["Ga", 0.3348, 0.1701, 0.0006], ["Ga", 0.4955, 0.5029, 0.9985], ["Ga", 0.6641, 0.8347, 0.0016], ["Ga", 0.4966, 0.0017, 1.0], ["Ga", 0.6629, 0.335, 0.9994], ["Ga", 0.8308, 0.6683, 0.0003], ["Ga", 0.8302, 0.1659, 0.9998], ["N", 0.1638, 0.6709, 0.0145], ["N", 0.3309, 0.001, 0.0147], ["N", 0.165, 0.1701, 0.0128], ["N", 0.331, 0.5025, 0.0148], ["N", 0.5024, 0.8395, 0.0153], ["N", 0.4997, 0.3391, 0.0137], ["N", 0.664, 0.6667, 0.0136], ["N", 0.8339, 0.0012, 0.0139], ["N", 0.6661, 0.1703, 0.0133], ["N", 0.8316, 0.5015, 0.0132], ["N", 0.9974, 0.8349, 0.0132], ["N", 0.9967, 0.3323, 0.0143], ["Ga", 0.1677, 0.6692, 0.0571], ["Ga", 0.3334, 0.0003, 0.056], ["Ga", 0.1666, 0.1668, 0.0554], ["Ga", 0.3335, 0.4994, 0.0562], ["Ga", 0.5013, 0.8352, 0.0567], ["Ga", 0.4998, 0.3343, 0.0556], ["Ga", 0.6653, 0.6661, 0.0557], ["Ga", 0.8339, 0.0001, 0.0559], ["Ga", 0.6666, 0.167, 0.0554], ["Ga", 0.8309, 0.4999, 0.0565], ["Ga", 0.9999, 0.8339, 0.0556], ["Ga", 0.9998, 0.3311, 0.0567], ["N", 0.0, 0.5, 0.0695], ["N", 0.1667, 0.8333, 0.0695], ["N", 0.0, 0.0, 0.0695], ["N", 0.1667, 0.3333, 0.0695], ["N", 0.3333, 0.6667, 0.0695], ["N", 0.3333, 0.1667, 0.0695], ["N", 0.5, 0.5, 0.0695], ["N", 0.6667, 0.8333, 0.0695], ["N", 0.5, 0.0, 0.0695], ["N", 0.6667, 0.3333, 0.0695], ["N", 0.8333, 0.6667, 0.0695], ["N", 0.8333, 0.1667, 0.0695], ["Ga", 0.0, 0.5, 0.1116], ["Ga", 0.1667, 0.8333, 0.1116], ["Ga", 0.0, 0.0, 0.1116], ["Ga", 0.1667, 0.3333, 0.1116], ["Ga", 0.3333, 0.6667, 0.1116], ["Ga", 0.3333, 0.1667, 0.1116], ["Ga", 0.5, 0.5, 0.1116], ["Ga", 0.6667, 0.8333, 0.1116], ["Ga", 0.5, 0.0, 0.1116], ["Ga", 0.6667, 0.3333, 0.1116], ["Ga", 0.8333, 0.6667, 0.1116], ["Ga", 0.8333, 0.1667, 0.1116], ["N", 0.1667, 0.6667, 0.1253], ["N", 0.3333, 1.0, 0.1253], ["N", 0.1667, 0.1667, 0.1253], ["N", 0.3333, 0.5, 0.1253], ["N", 0.5, 0.8333, 0.1253], ["N", 0.5, 0.3333, 0.1253], ["N", 0.6667, 0.6667, 0.1253], ["N", 0.8333, 1.0, 0.1253], ["N", 0.6667, 0.1667, 0.1253], ["N", 0.8333, 0.5, 0.1253], ["N", 0.0, 0.8333, 0.1253], ["N", 1.0, 0.3333, 0.1253], ["Ga", 0.1667, 0.6667, 0.1674], ["Ga", 0.3333, 1.0, 0.1674], ["Ga", 0.1667, 0.1667, 0.1674], ["Ga", 0.3333, 0.5, 0.1674], ["Ga", 0.5, 0.8333, 0.1674], ["Ga", 0.5, 0.3333, 0.1674], ["Ga", 0.6667, 0.6667, 0.1674], ["Ga", 0.8333, 1.0, 0.1674], ["Ga", 0.6667, 0.1667, 0.1674], ["Ga", 0.8333, 0.5, 0.1674], ["Ga", 0.0, 0.8333, 0.1674], ["Ga", 1.0, 0.3333, 0.1674], ["N", 0.0, 0.5, 0.1811], ["N", 0.1667, 0.8333, 0.1811], ["N", 0.0, 0.0, 0.1811], ["N", 0.1667, 0.3333, 0.1811], ["N", 0.3333, 0.6667, 0.1811], ["N", 0.3333, 0.1667, 0.1811], ["N", 0.5, 0.5, 0.1811], ["N", 0.6667, 0.8333, 0.1811], ["N", 0.5, 0.0, 0.1811], ["N", 0.6667, 0.3333, 0.1811], ["N", 0.8333, 0.6667, 0.1811], ["N", 0.8333, 0.1667, 0.1811], ["Ga", 0.0, 0.5, 0.2232], ["Ga", 0.1667, 0.8333, 0.2232], ["Ga", 0.0, 0.0, 0.2232], ["Ga", 0.1667, 0.3333, 0.2232], ["Ga", 0.3333, 0.6667, 0.2232], ["Ga", 0.3333, 0.1667, 0.2232], ["Ga", 0.5, 0.5, 0.2232], ["Ga", 0.6667, 0.8333, 0.2232], ["Ga", 0.5, 0.0, 0.2232], ["Ga", 0.6667, 0.3333, 0.2232], ["Ga", 0.8333, 0.6667, 0.2232], ["Ga", 0.8333, 0.1667, 0.2232], ["N", 0.1667, 0.6667, 0.2369], ["N", 0.3333, 1.0, 0.2369], ["N", 0.1667, 0.1667, 0.2369], ["N", 0.3333, 0.5, 0.2369], ["N", 0.5, 0.8333, 0.2369], ["N", 0.5, 0.3333, 0.2369], ["N", 0.6667, 0.6667, 0.2369], ["N", 0.8333, 1.0, 0.2369], ["N", 0.6667, 0.1667, 0.2369], ["N", 0.8333, 0.5, 0.2369], ["N", 0.0, 0.8333, 0.2369], ["N", 1.0, 0.3333, 0.2369], ["H", 0.3333, 1.0, 0.2588], ["H", 0.1667, 0.1667, 0.2588], ["H", 0.3333, 0.5, 0.2588], ["H", 0.5, 0.8333, 0.2588], ["H", 0.6667, 0.6667, 0.2588], ["H", 0.6667, 0.1667, 0.2588], ["H", 0.8333, 0.5, 0.2588], ["H", 0.0, 0.8333, 0.2588], ["H", 1.0, 0.3333, 0.2588], ["O", 0.5216, 0.9924, 0.6434], ["Mg", 0.4177, 0.9905, 0.7073], ["O", 0.3413, 0.0427, 0.7428], ["Hf", 0.844, 0.5131, 0.6681], ["N", 0.7109, 0.6775, 0.9082], ["N", 0.0756, 0.8073, 0.8028], ["Mg", 0.0315, 0.8652, 0.6689], ["Hf", 0.5027, 0.1733, 0.9356], ["N", 0.9904, 0.6721, 0.6956], ["Hf", 0.1601, 0.6503, 0.7029], ["Mg", 0.8454, 0.2293, 0.7257], ["N", 0.9994, 0.0235, 0.8002], ["Hf", 0.81, 0.8269, 0.9378], ["Hf", 0.3493, 0.6973, 0.8761], ["N", 0.1566, 0.3627, 0.9593], ["O", 0.4871, 0.4479, 0.7961], ["O", 0.1695, 0.1572, 0.7461], ["Hf", 0.7144, 0.51, 0.9281], ["Mg", 0.7996, 0.4948, 0.8479], ["Hf", 0.5, 0.3085, 0.8259], ["N", 0.6202, 0.9614, 0.7988], ["O", 0.8219, 0.9024, 0.8591], ["O", 0.8282, 0.3327, 0.6889], ["Hf", 0.0442, 0.394, 0.8294], ["O", 0.6509, 0.1552, 0.9148], ["Hf", 0.9503, 0.8493, 0.8265], ["O", 0.3362, 0.6954, 0.9651], ["N", 0.4691, 0.1698, 0.6859], ["O", 0.655, 0.8303, 0.6424], ["Mg", 0.1858, 0.0275, 0.94], ["O", 0.1215, 0.9523, 0.6317], ["Hf", 0.8505, 0.0852, 0.8728], ["O", 0.3467, 0.1642, 0.9617], ["Hf", 0.692, 0.685, 0.8645], ["O", 0.7343, 0.4486, 0.808], ["O", 0.3234, 0.8165, 0.6863], ["O", 0.7071, 0.2342, 0.7548], ["O", 0.9612, 0.1783, 0.6982], ["O", 0.1615, 0.485, 0.688], ["O", 0.5522, 0.9775, 0.7303], ["O", 0.458, 0.3456, 0.741], ["O", 0.9848, 0.4889, 0.6434], ["O", 0.2985, 0.1713, 0.7986], ["O", 0.8386, 0.1475, 0.9604], ["O", 0.3301, 0.3048, 0.8499], ["Mg", 0.2801, 0.988, 0.8702], ["Hf", 0.8512, 0.3995, 0.7758], ["Hf", 0.1451, 0.1643, 0.829], ["O", 0.3335, 0.4932, 0.7463], ["Mg", 0.3174, 0.4798, 0.6631], ["O", 0.0021, 0.9986, 0.9572], ["Hf", 0.9882, 0.0341, 0.72], ["O", 0.1388, 0.0393, 0.6939], ["Hf", 0.5251, 0.0503, 0.7656], ["O", 0.8365, 0.5644, 0.7577], ["N", 0.8464, 0.6797, 0.6433], ["O", 0.1837, 0.1847, 0.9134], ["O", 0.5222, 0.3451, 0.9117], ["O", 0.2099, 0.6894, 0.7428], ["O", 0.863, 0.0731, 0.7488], ["N", 0.3469, 0.8558, 0.8517], ["Hf", 0.195, 0.5363, 0.7667], ["Hf", 0.542, 0.7565, 0.8099], ["O", 0.8703, 0.5113, 0.909], ["O", 0.3179, 0.0015, 0.9132], ["Hf", 0.6473, 0.0001, 0.9345], ["O", 0.9786, 0.2886, 0.9044], ["N", 0.3431, 0.6711, 0.7964], ["O", 0.4518, 0.1509, 0.8551], ["O", 0.8239, 0.182, 0.6426], ["Hf", 0.6874, 0.577, 0.7842], ["O", 0.1765, 0.3546, 0.7973], ["Hf", 0.1714, 0.9726, 0.7746], ["O", 0.6543, 0.3484, 0.9596], ["Hf", 0.0174, 0.1951, 0.9365], ["N", 0.2087, 0.6373, 0.9132], ["N", 0.4953, 0.0014, 0.9597], ["O", 0.5586, 0.1849, 0.8044], ["Mg", 0.6476, 0.1829, 0.6632], ["N", 0.6841, 0.5428, 0.6944], ["O", 0.8751, 0.6895, 0.8558], ["Hf", 0.3304, 0.1854, 0.71], ["O", 0.1522, 0.3309, 0.6417], ["O", 0.0533, 0.5377, 0.7984], ["O", 0.5076, 0.6739, 0.6896], ["O", 0.8331, 0.003, 0.9146], ["O", 0.1687, 0.8482, 0.9599], ["Hf", 0.6947, 0.6934, 0.6649], ["N", 0.0151, 0.2135, 0.8489], ["Hf", 0.3094, 0.3242, 0.7704], ["Hf", 0.3533, 0.3275, 0.8918], ["O", 0.6734, 0.8447, 0.9611], ["O", 0.6717, 0.3543, 0.6428], ["O", 0.8172, 0.6669, 0.9601], ["O", 0.9947, 0.4051, 0.748], ["O", 0.3437, 0.6549, 0.6405], ["O", 0.6831, 0.0737, 0.858], ["O", 0.4857, 0.8425, 0.9118], ["O", 0.6081, 0.4706, 0.8556], ["Hf", 0.5239, 0.0348, 0.8336], ["O", 0.5203, 0.7112, 0.8528], ["O", 0.4747, 0.5214, 0.9597], ["O", 0.8531, 0.8449, 0.6951], ["O", 0.3708, 0.3712, 0.6902], ["N", 0.7243, 0.7344, 0.8102], ["O", 0.8993, 0.4009, 0.8561], ["Hf", 0.8561, 0.6914, 0.7242], ["O", 0.1225, 0.9987, 0.8519], ["O", 0.363, 0.5053, 0.8998], ["N", 0.1727, 0.5585, 0.8556], ["O", 0.0005, 0.8747, 0.7447], ["O", 0.6617, 0.6565, 0.7463], ["O", 0.8784, 0.2578, 0.801], ["Hf", 0.8414, 0.0672, 0.79], ["Hf", 0.3189, 0.5343, 0.9413], ["Hf", 0.4765, 0.8104, 0.6629], ["O", 0.3449, 0.935, 0.793], ["Hf", 0.0229, 0.4822, 0.8923], ["O", 0.5147, 0.5152, 0.6431], ["Hf", 0.3118, 0.8255, 0.936], ["Hf", 0.9906, 0.3154, 0.6667], ["Mg", 0.5242, 0.3619, 0.6666], ["Hf", 0.504, 0.5273, 0.719], ["Hf", 0.2237, 0.7478, 0.815]]}, "structure_after_r2scan": {"lattice_angstrom": [[9.567, 5.524, 0.0], [-9.567, 5.524, 0.0], [0.0, 0.0, 46.549]], "sites_fractional": [["Ga", 0.9976, 0.4986, 0.6038], ["Ga", 0.1575, 0.8431, 0.603], ["Ga", 0.012, 0.9894, 0.6031], ["Ga", 0.1628, 0.3314, 0.6026], ["Ga", 0.3314, 0.6643, 0.6012], ["Ga", 0.3306, 0.1619, 0.5983], ["Ga", 0.5004, 0.5024, 0.6035], ["Ga", 0.6684, 0.8329, 0.6025], ["Ga", 0.5045, 0.9978, 0.6039], ["Ga", 0.6689, 0.3341, 0.6031], ["Ga", 0.8326, 0.6643, 0.6034], ["Ga", 0.834, 0.1659, 0.6038], ["N", 0.1647, 0.6725, 0.5911], ["N", 0.3366, 0.998, 0.5896], ["N", 0.1662, 0.1654, 0.5888], ["N", 0.3313, 0.4967, 0.5887], ["N", 0.5009, 0.8321, 0.5885], ["N", 0.4983, 0.3317, 0.5898], ["N", 0.6656, 0.6655, 0.5887], ["N", 0.8419, 0.9995, 0.5912], ["N", 0.6662, 0.1654, 0.5893], ["N", 0.8324, 0.498, 0.5887], ["N", 0.9913, 0.8233, 0.5854], ["N", 0.9988, 0.3336, 0.5887], ["Ga", 0.1654, 0.6673, 0.548], ["Ga", 0.3342, 0.9984, 0.5468], ["Ga", 0.1653, 0.1667, 0.5465], ["Ga", 0.3334, 0.4993, 0.5471], ["Ga", 0.5006, 0.8335, 0.547], ["Ga", 0.5011, 0.3345, 0.547], ["Ga", 0.6673, 0.6669, 0.5473], ["Ga", 0.835, 0.0001, 0.5481], ["Ga", 0.6668, 0.1667, 0.5475], ["Ga", 0.8338, 0.5006, 0.5473], ["Ga", 0.9982, 0.8316, 0.5455], ["Ga", 0.9994, 0.3336, 0.5473], ["N", 0.0, 0.5, 0.5332], ["N", 0.1667, 0.8333, 0.5332], ["N", 0.0, 0.0, 0.5332], ["N", 0.1667, 0.3333, 0.5332], ["N", 0.3333, 0.6667, 0.5332], ["N", 0.3333, 0.1667, 0.5332], ["N", 0.5, 0.5, 0.5332], ["N", 0.6667, 0.8333, 0.5332], ["N", 0.5, 0.0, 0.5332], ["N", 0.6667, 0.3333, 0.5332], ["N", 0.8333, 0.6667, 0.5332], ["N", 0.8333, 0.1667, 0.5332], ["Ga", 0.0, 0.5, 0.4912], ["Ga", 0.1667, 0.8333, 0.4912], ["Ga", 0.0, 0.0, 0.4912], ["Ga", 0.1667, 0.3333, 0.4912], ["Ga", 0.3333, 0.6667, 0.4912], ["Ga", 0.3333, 0.1667, 0.4912], ["Ga", 0.5, 0.5, 0.4912], ["Ga", 0.6667, 0.8333, 0.4912], ["Ga", 0.5, 0.0, 0.4912], ["Ga", 0.6667, 0.3333, 0.4912], ["Ga", 0.8333, 0.6667, 0.4912], ["Ga", 0.8333, 0.1667, 0.4912], ["N", 0.1667, 0.6667, 0.4774], ["N", 0.3333, 1.0, 0.4774], ["N", 0.1667, 0.1667, 0.4774], ["N", 0.3333, 0.5, 0.4774], ["N", 0.5, 0.8333, 0.4774], ["N", 0.5, 0.3333, 0.4774], ["N", 0.6667, 0.6667, 0.4774], ["N", 0.8333, 1.0, 0.4774], ["N", 0.6667, 0.1667, 0.4774], ["N", 0.8333, 0.5, 0.4774], ["N", 0.0, 0.8333, 0.4774], ["N", 1.0, 0.3333, 0.4774], ["Ga", 0.1667, 0.6667, 0.4354], ["Ga", 0.3333, 1.0, 0.4354], ["Ga", 0.1667, 0.1667, 0.4354], ["Ga", 0.3333, 0.5, 0.4354], ["Ga", 0.5, 0.8333, 0.4354], ["Ga", 0.5, 0.3333, 0.4354], ["Ga", 0.6667, 0.6667, 0.4354], ["Ga", 0.8333, 1.0, 0.4354], ["Ga", 0.6667, 0.1667, 0.4354], ["Ga", 0.8333, 0.5, 0.4354], ["Ga", 0.0, 0.8333, 0.4354], ["Ga", 1.0, 0.3333, 0.4354], ["N", 0.0, 0.5, 0.4216], ["N", 0.1667, 0.8333, 0.4216], ["N", 0.0, 0.0, 0.4216], ["N", 0.1667, 0.3333, 0.4216], ["N", 0.3333, 0.6667, 0.4216], ["N", 0.3333, 0.1667, 0.4216], ["N", 0.5, 0.5, 0.4216], ["N", 0.6667, 0.8333, 0.4216], ["N", 0.5, 0.0, 0.4216], ["N", 0.6667, 0.3333, 0.4216], ["N", 0.8333, 0.6667, 0.4216], ["N", 0.8333, 0.1667, 0.4216], ["Ga", 0.0, 0.5, 0.3796], ["Ga", 0.1667, 0.8333, 0.3796], ["Ga", 0.0, 0.0, 0.3796], ["Ga", 0.1667, 0.3333, 0.3796], ["Ga", 0.3333, 0.6667, 0.3796], ["Ga", 0.3333, 0.1667, 0.3796], ["Ga", 0.5, 0.5, 0.3796], ["Ga", 0.6667, 0.8333, 0.3796], ["Ga", 0.5, 0.0, 0.3796], ["Ga", 0.6667, 0.3333, 0.3796], ["Ga", 0.8333, 0.6667, 0.3796], ["Ga", 0.8333, 0.1667, 0.3796], ["N", 0.1667, 0.6667, 0.3658], ["N", 0.3333, 1.0, 0.3658], ["N", 0.1667, 0.1667, 0.3658], ["N", 0.3333, 0.5, 0.3658], ["N", 0.5, 0.8333, 0.3658], ["N", 0.5, 0.3333, 0.3658], ["N", 0.6667, 0.6667, 0.3658], ["N", 0.8333, 1.0, 0.3658], ["N", 0.6667, 0.1667, 0.3658], ["N", 0.8333, 0.5, 0.3658], ["N", 0.0, 0.8333, 0.3658], ["N", 1.0, 0.3333, 0.3658], ["H", 0.3333, 1.0, 0.3439], ["H", 0.1667, 0.1667, 0.3439], ["H", 0.3333, 0.5, 0.3439], ["H", 0.5, 0.8333, 0.3439], ["H", 0.6667, 0.6667, 0.3439], ["H", 0.6667, 0.1667, 0.3439], ["H", 0.8333, 0.5, 0.3439], ["H", 0.0, 0.8333, 0.3439], ["H", 1.0, 0.3333, 0.3439], ["Ga", 0.0017, 0.5004, 0.0069], ["Ga", 0.1682, 0.8382, 0.9989], ["Ga", 0.0028, 0.0025, 0.9988], ["Ga", 0.1685, 0.3389, 0.9982], ["Ga", 0.3375, 0.6718, 0.0035], ["Ga", 0.3377, 0.1694, 0.0002], ["Ga", 0.4978, 0.5021, 0.9984], ["Ga", 0.6666, 0.8338, 0.0011], ["Ga", 0.4989, 0.0005, 0.9994], ["Ga", 0.6652, 0.3337, 0.9992], ["Ga", 0.8331, 0.6678, 0.0001], ["Ga", 0.8331, 0.1652, 0.9986], ["N", 0.1663, 0.6703, 0.0143], ["N", 0.3333, 0.0004, 0.0146], ["N", 0.1678, 0.1699, 0.0125], ["N", 0.3326, 0.5015, 0.0146], ["N", 0.5045, 0.838, 0.0152], ["N", 0.5023, 0.3385, 0.0137], ["N", 0.6664, 0.6663, 0.0137], ["N", 0.8366, 0.0007, 0.0136], ["N", 0.6691, 0.1693, 0.0131], ["N", 0.8338, 0.5012, 0.0133], ["N", 0.0002, 0.835, 0.013], ["N", 0.9987, 0.332, 0.0139], ["Ga", 0.1679, 0.6691, 0.0566], ["Ga", 0.3338, 0.0003, 0.0557], ["Ga", 0.1669, 0.167, 0.0549], ["Ga", 0.3334, 0.4992, 0.0558], ["Ga", 0.5016, 0.8352, 0.0564], ["Ga", 0.4999, 0.3343, 0.0553], ["Ga", 0.6657, 0.6662, 0.0555], ["Ga", 0.8342, 0.0001, 0.0554], ["Ga", 0.667, 0.1668, 0.055], ["Ga", 0.8313, 0.4999, 0.0562], ["Ga", 0.0004, 0.8343, 0.0552], ["Ga", 0.9998, 0.3309, 0.0562], ["N", 0.0, 0.5, 0.0695], ["N", 0.1667, 0.8333, 0.0695], ["N", 0.0, 0.0, 0.0695], ["N", 0.1667, 0.3333, 0.0695], ["N", 0.3333, 0.6667, 0.0695], ["N", 0.3333, 0.1667, 0.0695], ["N", 0.5, 0.5, 0.0695], ["N", 0.6667, 0.8333, 0.0695], ["N", 0.5, 0.0, 0.0695], ["N", 0.6667, 0.3333, 0.0695], ["N", 0.8333, 0.6667, 0.0695], ["N", 0.8333, 0.1667, 0.0695], ["Ga", 0.0, 0.5, 0.1116], ["Ga", 0.1667, 0.8333, 0.1116], ["Ga", 0.0, 0.0, 0.1116], ["Ga", 0.1667, 0.3333, 0.1116], ["Ga", 0.3333, 0.6667, 0.1116], ["Ga", 0.3333, 0.1667, 0.1116], ["Ga", 0.5, 0.5, 0.1116], ["Ga", 0.6667, 0.8333, 0.1116], ["Ga", 0.5, 0.0, 0.1116], ["Ga", 0.6667, 0.3333, 0.1116], ["Ga", 0.8333, 0.6667, 0.1116], ["Ga", 0.8333, 0.1667, 0.1116], ["N", 0.1667, 0.6667, 0.1253], ["N", 0.3333, 1.0, 0.1253], ["N", 0.1667, 0.1667, 0.1253], ["N", 0.3333, 0.5, 0.1253], ["N", 0.5, 0.8333, 0.1253], ["N", 0.5, 0.3333, 0.1253], ["N", 0.6667, 0.6667, 0.1253], ["N", 0.8333, 1.0, 0.1253], ["N", 0.6667, 0.1667, 0.1253], ["N", 0.8333, 0.5, 0.1253], ["N", 0.0, 0.8333, 0.1253], ["N", 1.0, 0.3333, 0.1253], ["Ga", 0.1667, 0.6667, 0.1674], ["Ga", 0.3333, 1.0, 0.1674], ["Ga", 0.1667, 0.1667, 0.1674], ["Ga", 0.3333, 0.5, 0.1674], ["Ga", 0.5, 0.8333, 0.1674], ["Ga", 0.5, 0.3333, 0.1674], ["Ga", 0.6667, 0.6667, 0.1674], ["Ga", 0.8333, 1.0, 0.1674], ["Ga", 0.6667, 0.1667, 0.1674], ["Ga", 0.8333, 0.5, 0.1674], ["Ga", 0.0, 0.8333, 0.1674], ["Ga", 1.0, 0.3333, 0.1674], ["N", 0.0, 0.5, 0.1811], ["N", 0.1667, 0.8333, 0.1811], ["N", 0.0, 0.0, 0.1811], ["N", 0.1667, 0.3333, 0.1811], ["N", 0.3333, 0.6667, 0.1811], ["N", 0.3333, 0.1667, 0.1811], ["N", 0.5, 0.5, 0.1811], ["N", 0.6667, 0.8333, 0.1811], ["N", 0.5, 0.0, 0.1811], ["N", 0.6667, 0.3333, 0.1811], ["N", 0.8333, 0.6667, 0.1811], ["N", 0.8333, 0.1667, 0.1811], ["Ga", 0.0, 0.5, 0.2232], ["Ga", 0.1667, 0.8333, 0.2232], ["Ga", 0.0, 0.0, 0.2232], ["Ga", 0.1667, 0.3333, 0.2232], ["Ga", 0.3333, 0.6667, 0.2232], ["Ga", 0.3333, 0.1667, 0.2232], ["Ga", 0.5, 0.5, 0.2232], ["Ga", 0.6667, 0.8333, 0.2232], ["Ga", 0.5, 0.0, 0.2232], ["Ga", 0.6667, 0.3333, 0.2232], ["Ga", 0.8333, 0.6667, 0.2232], ["Ga", 0.8333, 0.1667, 0.2232], ["N", 0.1667, 0.6667, 0.2369], ["N", 0.3333, 1.0, 0.2369], ["N", 0.1667, 0.1667, 0.2369], ["N", 0.3333, 0.5, 0.2369], ["N", 0.5, 0.8333, 0.2369], ["N", 0.5, 0.3333, 0.2369], ["N", 0.6667, 0.6667, 0.2369], ["N", 0.8333, 1.0, 0.2369], ["N", 0.6667, 0.1667, 0.2369], ["N", 0.8333, 0.5, 0.2369], ["N", 0.0, 0.8333, 0.2369], ["N", 1.0, 0.3333, 0.2369], ["H", 0.3333, 1.0, 0.2588], ["H", 0.1667, 0.1667, 0.2588], ["H", 0.3333, 0.5, 0.2588], ["H", 0.5, 0.8333, 0.2588], ["H", 0.6667, 0.6667, 0.2588], ["H", 0.6667, 0.1667, 0.2588], ["H", 0.8333, 0.5, 0.2588], ["H", 0.0, 0.8333, 0.2588], ["H", 1.0, 0.3333, 0.2588], ["O", 0.5215, 0.9858, 0.6433], ["Mg", 0.4139, 0.9829, 0.7073], ["O", 0.3404, 0.0348, 0.7426], ["Hf", 0.8417, 0.5068, 0.6688], ["N", 0.7142, 0.6722, 0.9089], ["N", 0.0707, 0.7931, 0.8015], ["Mg", 0.0297, 0.8596, 0.6694], ["Hf", 0.5093, 0.1691, 0.9351], ["N", 0.9876, 0.6658, 0.6956], ["Hf", 0.1566, 0.6434, 0.7035], ["Mg", 0.8427, 0.2196, 0.7269], ["N", 0.0087, 0.0097, 0.7989], ["Hf", 0.8153, 0.8232, 0.9375], ["Hf", 0.3498, 0.6886, 0.8753], ["N", 0.1588, 0.3598, 0.9583], ["O", 0.4832, 0.4417, 0.7958], ["O", 0.1677, 0.1494, 0.7458], ["Hf", 0.7201, 0.5055, 0.9283], ["Mg", 0.7877, 0.4763, 0.8504], ["Hf", 0.4956, 0.2991, 0.8246], ["N", 0.6203, 0.9549, 0.7985], ["O", 0.8154, 0.892, 0.8591], ["O", 0.8276, 0.3273, 0.6889], ["Hf", 0.0428, 0.3833, 0.8286], ["O", 0.6567, 0.1504, 0.9144], ["Hf", 0.9453, 0.8322, 0.8256], ["O", 0.34, 0.6898, 0.9646], ["N", 0.4673, 0.1633, 0.6858], ["O", 0.6515, 0.8226, 0.6423], ["Mg", 0.1952, 0.0276, 0.9393], ["O", 0.1208, 0.9498, 0.6318], ["Hf", 0.8451, 0.0762, 0.8718], ["O", 0.3537, 0.1619, 0.9616], ["Hf", 0.6889, 0.6777, 0.8653], ["O", 0.7248, 0.4383, 0.8092], ["O", 0.319, 0.8085, 0.6862], ["O", 0.7028, 0.228, 0.7544], ["O", 0.9562, 0.1692, 0.6987], ["O", 0.1597, 0.4797, 0.6879], ["O", 0.5546, 0.9726, 0.7289], ["O", 0.454, 0.3379, 0.7409], ["O", 0.9822, 0.4833, 0.6432], ["O", 0.2983, 0.1658, 0.7988], ["O", 0.8474, 0.1464, 0.9597], ["O", 0.3238, 0.299, 0.8488], ["Mg", 0.2804, 0.9787, 0.8704], ["Hf", 0.8479, 0.3915, 0.776], ["Hf", 0.1424, 0.1453, 0.8299], ["O", 0.3285, 0.4842, 0.7456], ["Mg", 0.3177, 0.4754, 0.6634], ["O", 0.0115, 0.9991, 0.9568], ["Hf", 0.9859, 0.0273, 0.7211], ["O", 0.1342, 0.0338, 0.6938], ["Hf", 0.5258, 0.0419, 0.7649], ["O", 0.8322, 0.5555, 0.758], ["N", 0.8462, 0.6771, 0.6435], ["O", 0.1992, 0.1891, 0.912], ["O", 0.5327, 0.3415, 0.9121], ["O", 0.2078, 0.6828, 0.743], ["O", 0.8678, 0.0693, 0.7514], ["N", 0.3424, 0.8452, 0.8512], ["Hf", 0.1923, 0.5269, 0.7667], ["Hf", 0.5412, 0.749, 0.8093], ["O", 0.8709, 0.5047, 0.9077], ["O", 0.3254, 0.9976, 0.9132], ["Hf", 0.6521, 0.9945, 0.9339], ["O", 0.9851, 0.2774, 0.9018], ["N", 0.3424, 0.665, 0.7956], ["O", 0.4482, 0.1442, 0.8546], ["O", 0.8255, 0.1777, 0.6425], ["Hf", 0.6839, 0.5677, 0.7842], ["O", 0.1709, 0.3495, 0.7956], ["Hf", 0.1663, 0.9633, 0.7747], ["O", 0.662, 0.344, 0.9598], ["Hf", 0.0263, 0.1901, 0.9347], ["N", 0.2125, 0.6306, 0.9129], ["N", 0.502, 0.9976, 0.9595], ["O", 0.5545, 0.1764, 0.8035], ["Mg", 0.6466, 0.1772, 0.6639], ["N", 0.6816, 0.5345, 0.6938], ["O", 0.865, 0.6739, 0.8554], ["Hf", 0.3274, 0.1777, 0.71], ["O", 0.1506, 0.3262, 0.6417], ["O", 0.0517, 0.529, 0.7987], ["O", 0.5045, 0.6658, 0.6893], ["O", 0.8385, 0.9971, 0.9144], ["O", 0.1748, 0.8462, 0.9596], ["Hf", 0.697, 0.6921, 0.6661], ["N", 0.9943, 0.186, 0.8433], ["Hf", 0.3048, 0.316, 0.7705], ["Hf", 0.373, 0.3327, 0.8895], ["O", 0.6788, 0.8415, 0.961], ["O", 0.6689, 0.3469, 0.6426], ["O", 0.8236, 0.665, 0.9602], ["O", 0.9898, 0.4006, 0.7476], ["O", 0.3433, 0.6527, 0.6404], ["O", 0.676, 0.0608, 0.8573], ["O", 0.4899, 0.8371, 0.9117], ["O", 0.5935, 0.4568, 0.8578], ["Hf", 0.5184, 0.0249, 0.8325], ["O", 0.5189, 0.7021, 0.8521], ["O", 0.478, 0.5176, 0.9598], ["O", 0.8485, 0.8374, 0.6955], ["O", 0.3684, 0.3639, 0.69], ["N", 0.725, 0.7302, 0.809], ["O", 0.9, 0.3915, 0.8559], ["Hf", 0.8535, 0.6836, 0.7248], ["O", 0.1172, 0.982, 0.8527], ["O", 0.3749, 0.505, 0.8993], ["N", 0.1727, 0.5416, 0.8565], ["O", 0.9989, 0.8662, 0.7442], ["O", 0.6592, 0.6471, 0.746], ["O", 0.8725, 0.2507, 0.8005], ["Hf", 0.8471, 0.0611, 0.793], ["Hf", 0.3236, 0.5299, 0.9403], ["Hf", 0.4747, 0.8043, 0.6639], ["O", 0.3445, 0.9281, 0.7934], ["Hf", 0.0254, 0.4728, 0.8916], ["O", 0.5102, 0.5077, 0.6428], ["Hf", 0.3157, 0.8194, 0.9353], ["Hf", 0.9894, 0.309, 0.6677], ["Mg", 0.5229, 0.3574, 0.6668], ["Hf", 0.4996, 0.5185, 0.7194], ["Hf", 0.222, 0.741, 0.8142]]}, "definitions": "The barrier for holes is the channel's valence edge less the insulator's, and that for electrons is the insulator's conduction edge less the channel's. By our own rule, the glass's valence edge passes over one filled level for every 20 anions, which in oxides usually puts it 0.2 to 0.7 eV under the highest, and with nitrogen can put it further. Its conduction edge passes over up to as many empty levels that are spread over fewer than ten atoms.", "run_times": ["r²SCAN and HSE06 on the channel's crystal (4 atoms): 11 s on 16 vCPUs (Intel Xeon).", "melt, quench and vibrations of the glass with PET-MAD, 6 runs (105 atoms): 2,338 to 2,415 s each on 4 vCPUs (AMD EPYC).", "r²SCAN relaxation of the glass in the DFT code, 6 runs (105 atoms): 287 to 803 s each on 16 vCPUs (Intel Xeon).", "levels of the glass in the DFT code, once with HSE06 and twice with dielectric-dependent PBE0, 6 runs (105 atoms): 894 to 1,557 s each on 16 vCPUs (Intel Xeon).", "melt and quench of the insulator on the channel with PET-MAD, 10 runs (292 atoms): 609 to 1,694 s each on 16 vCPUs (AMD EPYC, Intel Xeon).", "r²SCAN relaxation of the stack in the DFT code, 10 runs (382 atoms): 491 to 1,454 s each on 16 vCPUs (Intel Xeon)."]}